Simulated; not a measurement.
{"formula": "CoRuO4", "space_group": "P2_1/c", "property": "effective masses", "method": {"name": "r²SCAN+U without spin–orbit coupling or phonons, as the bare bands' conductivity masses, averaged over each edge's carriers at 300 K", "program": "The DFT code and BoltzTraP2 26.3.1"}, "notes": ["A carrier's mass is the harmonic mean over directions.", "The distance to the next band is the least at one k-point, among the states within 0.1 eV of the edge.", "The moments are held in their order, which a real crystal may have lost at 300 K. Another order, even of nearly the same energy, can halve or double a heavy mass.", "These masses can depend strongly on the U, and with the same U two codes differed by a quarter in one of our tests. Real carriers in such a crystal may hop as small polarons, which are left out.", "The remaining notes are on the crystal's structure and ground state.", "r²SCAN+U can choose the wrong magnetic order, or give one to a crystal that really has none."], "caution": "Some of these results are doubtful; see the notes after them.", "structure": {"cell": {"a": 5.414, "b": 4.484, "c": 5.472, "beta": 112.1}, "sites": [["Co", "2a", 0, 0, 0], ["Ru", "2d", 0.5, 0, 0.5], ["O", "4e", 0.1641, 0.202, 0.3649], ["O", "4e", 0.3489, 0.71, 0.6665]], "relaxed_in": "r²SCAN+U (U = 2.3 eV on Co)", "starting_structure": "a calculated one from the Alexandria database"}, "values": {"electron_mass_mₑ": 5.8, "electron_masses_by_direction_mₑ": {"at 11° from a": 3.4, "along b": 7.2, "at 11° from the normal to the ab plane": 11}, "electron_density_of_states_mass_mₑ": 8.7, "effective_density_of_conduction_states_at_300_K_per_cm3": 6.5e+20, "distance_to_the_next_conduction_band_of_its_spin_eV": 0.13, "hole_mass_mₑ": 2.8, "hole_masses_by_direction_mₑ": {"at 13° from a": 2.0, "along b": 2.3, "at 13° from the normal to the ab plane": 6.6}, "hole_density_of_states_mass_mₑ": 6.7, "effective_density_of_valence_states_at_300_K_per_cm3": 4.3e+20, "distance_to_the_next_valence_band_of_its_spin_eV": 0.02}, "ground_state": {"method": "r²SCAN+U", "program": "dft", "energy_above_hull_meV_per_atom": 38, "magnetic_order": "antiferromagnetic", "kind_of_order_is_decided_in_this_method": false}, "notes_on_the_results": {"notes": ["The gap of these bands, 0.36 eV, is well under HSE06's, 1.61, but HSE06 can overstate the gaps of such compounds, so either may be the nearer.", "The real crystal may be a metal, without these band edges.", "The magnetic cell is twice as large as the crystal's primitive cell. That folds the bands, so the next band can be the same one, brought from another wavevector.", "The remaining notes are on the crystal's structure and ground state.", "Another structure of this formula, one from our own calculations in space group Cmmm, lies 8 meV per atom below the crystal.", "In its magnetic order, a distortion shifts atoms by up to 0.04 Å, which is averaged out in the structure that is given.", "The crystal has moments on Ru, which has no U, and in our tests on such compounds the gap in r²SCAN+U was typically a third of HSE06's.", "The ground state leaves out spin–orbit coupling, which is strong on Ru, and can change or remove the moments, and with them the order and any gap."], "on_the_method": {"known_error": "We have no test on magnets or on bands as narrow as its electrons', whose masses depend strongly on the functional and the U, and whose real carriers often hop as small polarons."}}, "run_times": {"this_property": ["r²SCAN+U single point with band energies, 6 runs (24 atoms, 168 k-points, spin-polarised): from 33 s (bands at 2 k-points) to 2.6 min (bands at 320 k-points) on 16 vCPUs (AMD EPYC), summing to 10 min.", "BoltzTraP2, band interpolation and Boltzmann transport (24 atoms, 16 bands, 568 irreducible k-points): 9 s on 4 vCPUs (AMD EPYC).", "Together these used 2.7 vCPU-hours."]}}